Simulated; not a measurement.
{"formula": "Li2CuScO4", "space_group": "I-4m2", "property": "altermagnetism and spin splitting", "method": {"name": "r²SCAN", "program": "dft", "known_error": "Its classing of a given order agreed with a second analysis for all 137 antiferromagnets in our tests, so it is as sure as the calculated order and structure."}, "notes": ["The remaining notes are on the crystal's structure and ground state.", "r²SCAN can choose the wrong magnetic order, or give one to a crystal that really has none."], "caution": "The crystal's structure or ground state is in some doubt; see the notes after the results.", "values": {"is_altermagnet": false, "largest_spin_moment_within_a_sphere_μB": 0.71}, "structure": {"cell": {"a": 4.133, "c": 8.578}, "sites": [["Li", "2a", 0, 0, 0], ["Li", "2c", 0, 0.5, 0.25], ["Cu", "2b", 0, 0, 0.5], ["Sc", "2d", 0, 0.5, 0.75], ["O", "4e", 0, 0, 0.2742], ["O", "4f", 0, 0.5, 0.5054]], "relaxed_in": "r²SCAN", "starting_structure": "a calculated one, made by putting other elements into a structure from the Materials Project or the Crystallography Open Database and relaxing it with the learned potential PET-OMat"}, "ground_state": {"method": "r²SCAN", "program": "dft", "energy_above_hull_meV_per_atom": 40, "magnetic_order": "antiferromagnetic"}, "notes_on_the_results": {"notes": ["In the calculated order, spins are opposed in all of the Cu–Cu pairs at 4.13 Å and in half at 5.19 Å. The real crystal's pattern can be another.", "It isn't an altermagnet, since a translation takes one spin's atoms to the other's, which makes the two spins' bands the same at every k-point. None of the orders that were searched is one.", "The remaining notes are on the crystal's structure and ground state.", "Without a U, the gap in r²SCAN of a compound with moments on an open d shell can be several times too narrow."]}}